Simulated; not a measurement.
{"formula": "NbVCP", "space_group": "P-6m2", "property": "plasma frequency and Fermi velocity", "method": {"name": "r²SCAN", "program": "The DFT code and BoltzTraP2 26.3.1", "known_error": "In our tests on 28 metals, its plasma frequencies missed the measured ones by 13% in the median and were mostly too high, most of all in the magnets Fe and FeSn, at 1.7 and 2.6 times the measured."}, "notes": ["BoltzTraP2 interpolated the bands from 1127 irreducible k-points. The sums over the Fermi surface are at 300 K, without spin–orbit coupling. The plasma frequency is Drude's, unscreened. All electrons are taken to have one mean free path λ, which isn't calculated. Correlations that make electrons heavier are left out."], "structure": {"cell": {"a": 3.196, "c": 11.17}, "sites": [["Nb", "2g", 0, 0, 0.3419], ["V", "2h", "1/3", "2/3", 0.1437], ["C", "2i", "2/3", "1/3", 0.233], ["P", "1a", 0, 0, 0], ["P", "1d", "1/3", "2/3", 0.5]], "relaxed_in": "r²SCAN", "starting_structure": "a calculated one from the Open Quantum Materials Database"}, "values": {"plasma_frequency_eV": 4.09, "rms_fermi_velocity_1e5_m_per_s": 4.66, "resistivity_times_mean_free_path_1e-16_ohm_m2": 14.2, "lowest_plasma_frequency_eV": 4.04, "highest_plasma_frequency_eV": 4.12, "resistivity_times_mean_free_path_along_best_axis_1e-16_ohm_m2": 13.7, "resistivity_times_mean_free_path_along_worst_axis_1e-16_ohm_m2": 15.1}, "ground_state": {"method": "r²SCAN", "program": "dft", "energy_above_hull_meV_per_atom": 51, "magnetic_order": "none"}, "notes_on_the_results": {"notes": ["The plasma frequency is 4.12 eV in the ab plane and 4.04 along c, with a root mean square of 4.09. On their own k-mesh, these sums have 0.36 states per eV and atom at the Fermi level.", "The resistivity times λ is 13.7 × 10⁻¹⁶ Ω m² in the ab plane and 15.1 along c, with a harmonic mean of 14.2."]}, "run_times": {"this_property": ["r²SCAN single point with band energies, 2 runs (8 atoms, 576 k-points): 22 s (bands at 81 k-points) and 27 s (bands at 192 k-points) on 4 vCPUs (Intel Xeon).", "r²SCAN single point with band energies, 5 runs (8 atoms, 576 k-points): from 9 s (bands at 425 k-points) to 28 s (bands at 320 k-points) on 16 vCPUs (Intel Xeon), summing to 87 s.", "BoltzTraP2, band interpolation and Boltzmann transport, 4 runs (8 atoms): from 3 s (5 bands, 81 irreducible k-points) to 12 s (6 bands, 1,127 irreducible k-points) on 4 vCPUs (Intel Xeon), summing to 23 s.", "Together these used 28 vCPU-minutes."]}}